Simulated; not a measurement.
{"material": "YSi on CdZnTe₂(001)", "family": "semiconductors under one contact", "design": {"semiconductor": "CdZnTe2", "face": "(001)", "contact": "YSi"}, "name": "YSi on CdZnTe₂(001)", "semiconductor": "CdZnTe2", "semiconductor_face": "(001)", "contact": "YSi", "contact_structure": "CrB type", "contact_space_group": "Cmcm", "spin": "none, so any magnetic order is left out", "terminating_element": null, "segregated_element": null, "method": "Periodic cells of alternating semiconductor and contact, each with two interfaces and its own orientation of the contact, which takes the strain. The learned potential PET-MAD chose each cell's endings and arrangement. Our DFT code then relaxed all but the semiconductor's middle in r²SCAN (PAW, 480 eV). A barrier joins r²SCAN's Fermi level to the bulk's HSE06 band edges through the electrostatic potential in that middle, with spin–orbit coupling in the valence edge. It and the interface energy are means of the cell's two interfaces. The interface energy is against the bulk semiconductor and the strained contact, whose strain energy is the learned potential's, at the chemical potentials given, which are in the middle of any range that is left free, and against the pure element for any added atoms. That with no reservoir has each cell at the potentials that favour it least, of those that the two crystals allow with the difference between the two mixed elements held as given. A relaxation has settled once its forces are under 0.12 eV/Å and the next step promises under 0.03 eV, or once they are under 0.35 eV/Å and two steps have gained under 0.03 eV.", "check_against_measurements": {"summary": "The calculated electron barriers were compared with 84 published values, for cleanly laid metals and a few silicides on 16 semiconductors, and their difference between two semiconductors under one contact was 0.42 eV off (root mean square), or 0.38 eV without two partly finished cases. Diamond, SiC, GaN and ZnO were then set aside, as their barriers had been 0.6 to 1.2 eV off in separate checks of changing the contact, and on the other eleven it was 0.30 eV off, against 0.58 eV for predicting none, with barriers that were 0.16 eV too low on average, and nearly 0.4 eV on ZnS, ZnTe and CdTe. The difference between two contacts on one III–V crystal was worse than predicting none, and so was that between two nitrides or other such compounds on Si or Ge. On Ge, counting a later comparison, six of the seven contacts that were calculated under 0.35 eV measure 0.49 to 0.60. The ordered alloys, InAs, GaSb, AlSb, AlP, BP, BAs, BeTe, CdSe, the polar faces of CdS, compound contacts on any of these but Si and Ge, hole barriers, interface energies and the effect of changing the face are unchecked.", "properties": {"electron barrier": {"bar": "missed, with an error in a change of 0.42 eV, against a bar of 0.40 and 1.50 for predicting no change, once two partly finished cases are counted", "least_change_taken_as_resolved": "0.45 eV"}}, "failed": {"a barrier's change between two contacts on one III–V crystal": "an error in a change of 0.22 eV, against a bar of 0.40 and 0.17 for predicting no change", "a barrier's change between two nitrides or other such compounds on Si or Ge": "an error in a change of 0.36 eV, against a bar of 0.40 and 0.26 for predicting no change"}}, "notes": ["every interface is clean and at 0 K; the search lets the outer 3 to 4 Å of each crystal mix, which for a reactive metal can take up most or all of the contact, as that may be only 11 Å thick", "the search is short and can miss the lowest arrangement, and the barriers have no image lowering or band bending", "the k-mesh is shifted to leave out the zone's centre, so states at a band's very edge aren't sampled; a negative barrier means that the Fermi level lies in the band, and its size is rough", "VASP supplied the band edges' small steps from the k-mesh to the true extrema, and the spin–orbit shift", "the two mixed elements' chemical potentials differ as the energies of formation of CdTe and ZnTe do, or as nearly as the contact allows", "CdZnTe₂ is an ordered crystal, which stands for the alloy with equal parts", "a parent compound's calculated gap is 0.2 to 0.4 eV too narrow, so this crystal's is probably narrower than the real alloy's"], "caution": "Some of these results are doubtful; see the notes after them.", "electron_barrier_eV": 0.93, "hole_barrier_eV": 0.55, "hse06_band_gap_eV": 1.48, "interface_energy_J_per_m2": -0.94, "interface_energy_with_no_reservoir_J_per_m2": 0.43, "values_are": "means over the cells", "cells_without_a_result": 0, "barrier_standard_error_eV": 0.14, "barrier_standard_error_is": "from the 0.14 eV by which such a contact's cells usually scatter", "chemical_potentials_against_the_elements_eV": {"Cd": -0.56, "Zn": -0.56, "Te": -0.56, "Y": -0.92, "Si": -0.92}, "cells": [{"contact_face": "(010)", "contact_strains_percent": [4.1, -6.8], "area_angstrom2": 79.8, "formula": "Cd15Si20Te38Y30Zn15", "electron_barrier_eV": 0.93, "hole_barrier_eV": 0.55, "interface_energy_J_per_m2": -0.94, "rough_electron_barriers_at_the_semiconductors_upper_and_lower_faces_from_the_field_in_its_middle_eV": [0.86, 1.0], "k_mesh": [4, 4, 1], "largest_force_eV_per_angstrom": 0.024, "relaxation_settled": true, "thickest_mixed_layer_angstrom": 0.0, "contact_atoms": 50, "contact_atoms_over_3.6_angstrom_from_the_semiconductors": 30, "structure_from_the_learned_potential": {"lattice_angstrom": [[8.936, 0.0, 0.0], [0.0, 8.936, 0.0], [-0.699, -2.725, 41.34]], "species": ["Si", "Si", "Si", "Si", "Si", "Y", "Y", "Y", "Y", "Y", "Y", "Y", "Y", "Y", "Y", "Te", "Te", "Te", "Te", "Te", "Cd", "Cd", "Cd", "Te", "Te", "Te", "Te", "Zn", "Zn", "Zn", "Zn", "Te", "Te", "Te", "Te", "Cd", "Cd", "Cd", "Cd", "Te", "Te", "Te", "Te", "Zn", "Zn", "Zn", "Zn", "Te", "Te", "Te", "Te", "Cd", "Cd", "Cd", "Cd", "Te", "Te", "Te", "Te", "Zn", "Zn", "Zn", "Zn", "Te", "Te", "Te", "Te", "Cd", "Cd", "Cd", "Cd", "Te", "Te", "Te", "Te", "Zn", "Zn", "Zn", "Te", "Te", "Te", "Te", "Te", "Y", "Y", "Y", "Y", "Y", "Y", "Y", "Y", "Y", "Y", "Si", "Si", "Si", "Si", "Si", "Si", "Si", "Si", "Si", "Si", "Y", "Y", "Y", "Y", "Y", "Y", "Y", "Y", "Y", "Y", "Si", "Si", "Si", "Si", "Si"], "cartesian_positions_angstrom": [[7.724, 7.182, -17.13], [4.15, 5.396, -17.113], [0.565, 3.607, -17.112], [5.929, 1.824, -17.099], [2.36, 0.035, -17.086], [1.473, 6.287, -16.435], [8.61, 0.924, -16.424], [3.246, 2.716, -16.417], [5.045, 8.074, -16.408], [6.823, 4.507, -16.402], [7.731, 7.164, -14.221], [4.176, 5.411, -14.19], [0.524, 3.578, -14.171], [5.923, 1.852, -14.136], [2.365, 0.042, -14.066], [1.463, 6.237, -13.266], [8.577, 0.896, -13.215], [3.23, 2.765, -13.212], [5.095, 8.085, -13.157], [6.827, 4.528, -13.044], [2.245, 7.849, -10.852], [6.608, 6.626, -10.581], [2.297, 1.634, -10.396], [8.732, 2.281, -9.437], [0.057, 6.739, -9.268], [4.799, 2.184, -9.402], [4.279, 6.629, -9.202], [-0.032, 0.147, -7.86], [0.018, 4.364, -7.855], [4.496, 0.068, -7.84], [4.455, 4.26, -7.833], [6.702, 8.936, -6.376], [6.702, 4.468, -6.376], [2.234, 0.0, -6.376], [2.234, 4.468, -6.376], [6.702, 6.702, -4.653], [6.702, 2.234, -4.653], [2.234, 6.702, -4.653], [2.234, 2.234, -4.653], [8.936, 6.702, -2.929], [0.0, 2.234, -2.929], [4.468, 6.702, -2.929], [4.468, 2.234, -2.929], [0.0, 0.0, -1.464], [0.0, 4.468, -1.464], [4.468, 0.0, -1.464], [4.468, 4.468, -1.464], [6.702, 8.936, 0.0], [6.702, 4.468, 0.0], [2.234, 0.0, 0.0], [2.234, 4.468, 0.0], [6.702, 6.702, 1.724], [6.702, 2.234, 1.724], [2.234, 6.702, 1.724], [2.234, 2.234, 1.724], [8.936, 6.702, 3.447], [0.0, 2.234, 3.447], [4.468, 6.702, 3.447], [4.468, 2.234, 3.447], [0.0, 0.0, 4.912], [0.0, 4.468, 4.912], [4.468, 0.0, 4.912], [4.468, 4.468, 4.912], [6.702, 8.936, 6.376], [6.702, 4.468, 6.376], [2.234, 0.0, 6.376], [2.234, 4.468, 6.376], [6.428, 6.722, 8.108], [6.7, 2.206, 8.104], [2.212, 6.681, 8.116], [2.511, 2.267, 8.092], [4.616, 2.191, 9.934], [4.333, 6.371, 9.925], [8.792, 7.01, 9.801], [0.151, 2.316, 9.771], [3.743, 8.782, 10.674], [8.744, 4.655, 10.738], [1.342, 0.141, 11.138], [7.038, 4.444, 13.119], [5.264, 8.078, 13.341], [1.667, 6.193, 13.365], [3.399, 2.713, 13.413], [8.749, 0.872, 13.429], [2.551, 8.921, 14.231], [4.379, 5.371, 14.275], [6.092, 1.828, 14.315], [7.908, 7.097, 14.315], [0.729, 3.556, 14.363], [7.023, 4.453, 16.554], [5.23, 8.031, 16.567], [1.656, 6.234, 16.572], [3.44, 2.673, 16.589], [8.8, 0.873, 16.594], [2.55, 8.92, 17.24], [4.344, 5.353, 17.246], [7.911, 7.13, 17.256], [6.122, 1.777, 17.26], [0.76, 3.559, 17.28], [2.549, 4.457, 18.853], [6.122, 6.241, 18.838], [4.338, 0.88, 18.845], [0.763, 8.025, 18.845], [7.907, 2.669, 18.854], [3.443, 7.135, 19.596], [7.016, 8.92, 19.597], [5.23, 3.564, 19.594], [1.656, 1.77, 19.6], [8.801, 5.348, 19.599], [2.552, 4.457, 21.899], [6.121, 6.243, 21.894], [4.339, 0.88, 21.897], [0.764, 8.027, 21.896], [7.909, 2.664, 21.893], [3.446, 7.138, 22.652], [7.016, 8.924, 22.643], [5.233, 3.562, 22.634], [1.658, 1.773, 22.636], [8.805, 5.348, 22.635]]}, "structure_relaxed_in_r2scan": {"lattice_angstrom": [[8.936, 0.0, 0.0], [0.0, 8.936, 0.0], [-0.706, -2.729, 41.34]], "species": ["Si", "Si", "Si", "Si", "Si", "Y", "Y", "Y", "Y", "Y", "Y", "Y", "Y", "Y", "Y", "Te", "Te", "Te", "Te", "Te", "Cd", "Cd", "Cd", "Te", "Te", "Te", "Te", "Zn", "Zn", "Zn", "Zn", "Te", "Te", "Te", "Te", "Cd", "Cd", "Cd", "Cd", "Te", "Te", "Te", "Te", "Zn", "Zn", "Zn", "Zn", "Te", "Te", "Te", "Te", "Cd", "Cd", "Cd", "Cd", "Te", "Te", "Te", "Te", "Zn", "Zn", "Zn", "Zn", "Te", "Te", "Te", "Te", "Cd", "Cd", "Cd", "Cd", "Te", "Te", "Te", "Te", "Zn", "Zn", "Zn", "Te", "Te", "Te", "Te", "Te", "Y", "Y", "Y", "Y", "Y", "Y", "Y", "Y", "Y", "Y", "Si", "Si", "Si", "Si", "Si", "Si", "Si", "Si", "Si", "Si", "Y", "Y", "Y", "Y", "Y", "Y", "Y", "Y", "Y", "Y", "Si", "Si", "Si", "Si", "Si"], "cartesian_positions_angstrom": [[7.726, 7.183, -17.122], [4.151, 5.401, -17.113], [0.566, 3.608, -17.109], [5.924, 1.827, -17.097], [2.359, 0.036, -17.047], [1.471, 6.286, -16.449], [8.605, 0.932, -16.435], [3.253, 2.726, -16.429], [5.047, 8.079, -16.423], [6.82, 4.504, -16.417], [7.736, 7.171, -14.217], [4.174, 5.409, -14.2], [0.532, 3.577, -14.181], [5.922, 1.855, -14.144], [2.36, 0.04, -14.041], [1.467, 6.229, -13.272], [8.577, 0.901, -13.218], [3.232, 2.765, -13.216], [5.088, 8.089, -13.173], [6.828, 4.528, -13.06], [2.254, 7.898, -10.886], [6.612, 6.611, -10.547], [2.293, 1.676, -10.406], [8.722, 2.298, -9.442], [0.086, 6.741, -9.283], [4.805, 2.192, -9.403], [4.258, 6.615, -9.215], [-0.032, 0.157, -7.863], [0.017, 4.36, -7.847], [4.494, 0.072, -7.844], [4.457, 4.252, -7.822], [6.702, 8.936, -6.376], [6.702, 4.468, -6.376], [2.234, 0.0, -6.376], [2.234, 4.468, -6.376], [6.702, 6.702, -4.653], [6.702, 2.234, -4.653], [2.234, 6.702, -4.653], [2.234, 2.234, -4.653], [8.936, 6.702, -2.929], [0.0, 2.234, -2.929], [4.468, 6.702, -2.929], [4.468, 2.234, -2.929], [0.0, 0.0, -1.464], [0.0, 4.468, -1.464], [4.468, 0.0, -1.464], [4.468, 4.468, -1.464], [6.702, 8.936, 0.0], [6.702, 4.468, 0.0], [2.234, 0.0, 0.0], [2.234, 4.468, 0.0], [6.702, 6.702, 1.724], [6.702, 2.234, 1.724], [2.234, 6.702, 1.724], [2.234, 2.234, 1.724], [8.936, 6.702, 3.447], [0.0, 2.234, 3.447], [4.468, 6.702, 3.447], [4.468, 2.234, 3.447], [0.0, 0.0, 4.912], [0.0, 4.468, 4.912], [4.468, 0.0, 4.912], [4.468, 4.468, 4.912], [6.702, 8.936, 6.376], [6.702, 4.468, 6.376], [2.234, 0.0, 6.376], [2.234, 4.468, 6.376], [6.434, 6.723, 8.096], [6.69, 2.21, 8.089], [2.208, 6.684, 8.113], [2.491, 2.267, 8.088], [4.612, 2.198, 9.919], [4.343, 6.374, 9.912], [8.79, 7.022, 9.819], [0.141, 2.284, 9.782], [3.782, 8.785, 10.684], [8.738, 4.642, 10.684], [1.383, 0.122, 11.172], [7.034, 4.447, 13.151], [5.255, 8.07, 13.346], [1.658, 6.209, 13.369], [3.388, 2.703, 13.408], [8.741, 0.873, 13.436], [2.54, 8.922, 14.22], [4.358, 5.364, 14.271], [6.078, 1.821, 14.318], [7.904, 7.102, 14.325], [0.737, 3.559, 14.364], [7.012, 4.457, 16.558], [5.23, 8.036, 16.573], [1.65, 6.238, 16.585], [3.442, 2.683, 16.594], [8.791, 0.877, 16.6], [2.546, 8.925, 17.218], [4.334, 5.356, 17.238], [7.909, 7.132, 17.253], [6.111, 1.781, 17.255], [0.753, 3.564, 17.272], [2.544, 4.462, 18.884], [6.122, 6.244, 18.87], [4.334, 0.88, 18.869], [0.759, 8.03, 18.876], [7.902, 2.674, 18.885], [3.439, 7.137, 19.596], [7.012, 8.925, 19.598], [5.225, 3.566, 19.594], [1.653, 1.775, 19.593], [8.8, 5.354, 19.6], [2.545, 4.46, 21.902], [6.118, 6.242, 21.888], [4.33, 0.879, 21.891], [0.767, 8.031, 21.898], [7.906, 2.672, 21.889], [3.447, 7.138, 22.63], [7.011, 8.926, 22.611], [5.226, 3.562, 22.607], [1.649, 1.773, 22.608], [8.801, 5.355, 22.615]]}}], "notes_on_the_results": {"notes": ["in cell 1 the two interfaces together are rich in the semiconductor's anions, as the search could choose among a face's endings and add atoms; a real contact with fewer to draw on could have another barrier", "a negative interface energy may mean that the two crystals gain by reacting, or may come from where a free chemical potential was put in its range. The barrier is that of the arrangements found, and another search could give a different one", "the search could add or remove atoms at the chemical potentials given, as if from a reservoir, and the interface energy includes what that gained; had the two crystals been their only source, with pure elements left over or the alloy's proportions shifted, the same cells would give 0.43 J/m², or less if those elements reacted in turn", "along (001) this ordered alloy is a stack of pure planes, and the search tried only three of each face's four endings, so which parent compound's layer meets the contact, and a surplus of up to a plane, may come from that limit or from only a slight preference"]}, "run_times": ["structure search with the learned potential PET-MAD, 2 runs (118 to 124 atoms): 643 to 662 s each on 16 vCPUs (AMD EPYC).", "r²SCAN relaxation in our DFT code (118 atoms): 118 s on 16 vCPUs (AMD EPYC).", "r²SCAN single point in our DFT code (118 atoms): 914 s on 16 vCPUs (AMD EPYC)."]}